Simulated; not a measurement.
{"material": "K(110) on Ta-ended TaN(10−12) (tungsten carbide structure)", "family": "metal films on conducting carbides and nitrides", "design": {"metal": "K(110)", "substrate": "theta-TaN(10-12):Ta"}, "interface": "K(110) on Ta-ended TaN(10−12) (tungsten carbide structure)", "metal_structure": "bcc", "model": "A clean film on a clean face, at 0 K. It is strained to a common cell with at least six of its atoms to a layer, and never to a smaller one or a multiple of that, even where the two lattices match, so it usually meets the face at many different sites. The work of adhesion is the work to part them, or twice the metal's surface energy if that is less. The contact angle follows from it by the Young–Dupré equation.", "method": "r²SCAN+rVV10 with PAW at 450 eV, in the DFT code. The learned potential PET-MAD searched for the face's reconstruction and the film's placing, and DFT relaxed the lowest that it found, with the ceramic's lower half held and the film's outer layers rigid. There is no dipole correction. Each material's crystal and surface energy, and an insulator's band edges, were calculated once beforehand, and aren't among this design's timed runs.", "check_against_measurements": {"summary": "The work of adhesion was compared with published wetting, mostly read at second hand (Samsonov 1980, Xiao 1996, Nicholas 1998, Frage 2002, and others). Nearly all is of liquid drops, whose works were divided by 0.78, the median ratio of the liquids' measured tensions to the calculated surface energies. Only six pairs on these crystals were scored, too few for a verdict. Changes between Ag, Cu, Co and Ni on TiN were 0.89 J/m² off, against 1.68 for predicting none. The one change of substrate was 2.7 J/m² off, against a single doubtful angle for Co on ZrN, so the least change is supported only for a change of metal. On TiN and TiC, Ag, Cu, Co and Sn came out 0.5 to 1.2 J/m² too high. Pairs that reacted in the laboratory or were disputed were left out, though some are allowed here, such as Co on TiC. The angle was not scored, and the height is unchecked. Those six are all on the rock salt structure. Two that were found later, Cu on Mo₂C and Ag on Ti₂SnC, were missed by 0.1 and 0.2 J/m². The second was calculated to wet fully, so its value is just twice silver's surface energy. The other structures are unchecked, as are films of Sb, Bi and compounds.", "properties": {"work of adhesion": {"bar": "missed, with an error in a change of 1.30 J/m² where at most 0.45 was allowed, on 4 independent changes where 8 were needed", "least_change_taken_as_resolved": "1.5 J/m²"}}}, "warnings": ["This face's ending names its highest atoms, or an ionic crystal's highest cation, which needn't make up its whole outer plane."], "caution": "Some of these results are doubtful; see the notes after them.", "work_of_adhesion_J_per_m2": 0.26, "work_to_part_J_per_m2": 1.11, "work_to_part_before_sides_relax_J_per_m2": 1.25, "work_to_part_by_PET_MAD_J_per_m2": 0.96, "given_back_as_sides_relax_J_per_m2": {"film": 0.11, "ceramic": 0.02}, "contact_angle_degrees": 0, "metal_surface_energy_J_per_m2": 0.13, "ceramic_surface_energy_mean_of_both_faces_J_per_m2": 3.75, "first_layer_above_highest_ceramic_atom_angstrom": 2.6, "first_layer_to_nearest_ceramic_atom": {"K–N": {"least_angstrom": 3.16, "mean_angstrom": 3.86, "film_atoms": 7, "film_atoms_near_the_least": 3, "near_means_within_angstrom": 0.35}, "K–Ta": {"least_angstrom": 3.45, "mean_angstrom": 3.55, "film_atoms": 7, "film_atoms_near_the_least": 7, "near_means_within_angstrom": 0.35}}, "in_the_top_angstrom_of_a_cell_of_the_bare_face": "1 Ta and 1 N", "area_angstrom2": 136.8, "film_principal_strains": [0.0348, -0.05], "angle_as_laid_between_film_shortest_in_plane_bond_and_face_shortest_repeat_degrees": 44.9, "k_mesh": [3, 2, 1], "crystals": ["TaN is indexed in P-6m2, with a = 2.930 Å, c = 2.880 Å, as DFT relaxed it. It started from the Crystallography Open Database's entry 1538016, which PET-MAD relaxed first."], "structure_relaxed_by_PET_MAD": {"cell_angstrom": [[-10.429, 5.237, 0.0], [-0.044, -13.091, 0.0], [0.0, 0.0, 33.592]], "elements": ["N", "N", "N", "N", "N", "N", "N", "N", "Ta", "Ta", "Ta", "Ta", "Ta", "Ta", "Ta", "Ta", "N", "N", "N", "N", "N", "N", "N", "N", "Ta", "Ta", "Ta", "Ta", "Ta", "Ta", "Ta", "Ta", "N", "N", "N", "N", "N", "N", "N", "N", "Ta", "Ta", "Ta", "Ta", "Ta", "Ta", "Ta", "Ta", "N", "N", "N", "N", "N", "N", "N", "N", "Ta", "Ta", "Ta", "Ta", "Ta", "Ta", "Ta", "Ta", "N", "N", "N", "N", "N", "N", "N", "N", "Ta", "Ta", "Ta", "Ta", "Ta", "Ta", "Ta", "Ta", "N", "N", "N", "N", "N", "N", "N", "N", "Ta", "Ta", "Ta", "Ta", "Ta", "Ta", "Ta", "Ta", "N", "N", "N", "N", "N", "N", "N", "N", "Ta", "Ta", "Ta", "Ta", "Ta", "Ta", "Ta", "Ta", "K", "K", "K", "K", "K", "K", "K", "K", "K", "K", "K", "K", "K", "K", "K", "K", "K", "K", "K", "K", "K", "K", "K", "K", "K", "K", "K", "K"], "positions_angstrom": [[-8.992, -3.681, 5.5], [-3.777, -6.3, 5.5], [-7.677, -1.063, 5.5], [-2.462, -3.681, 5.5], [-6.362, 1.555, 5.5], [-1.148, -1.063, 5.5], [-5.092, -8.918, 5.5], [-10.306, -6.3, 5.5], [-5.296, -7.176, 6.269], [-0.081, -9.795, 6.269], [-3.981, -4.558, 6.269], [-9.195, -1.94, 6.269], [-2.666, -1.94, 6.269], [-7.881, 0.678, 6.269], [-1.351, 0.678, 6.269], [-6.566, 3.297, 6.269], [-5.852, -3.619, 6.782], [-0.637, -6.237, 6.782], [-4.537, -1.0, 6.782], [-9.751, 1.618, 6.782], [-3.222, 1.618, 6.782], [-8.437, 4.236, 6.782], [-1.952, -8.855, 6.782], [-7.166, -6.237, 6.782], [-7.77, -4.294, 7.394], [-2.556, -6.913, 7.394], [-6.456, -1.676, 7.394], [-1.241, -4.294, 7.394], [-5.141, 0.942, 7.394], [-10.356, 3.561, 7.394], [-3.871, -9.531, 7.394], [-9.085, -6.913, 7.394], [-4.557, -5.908, 8.01], [-9.772, -3.289, 8.01], [-3.243, -3.289, 8.01], [-8.457, -0.671, 8.01], [-1.928, -0.671, 8.01], [-7.142, 1.947, 8.01], [-0.658, -11.144, 8.01], [-5.872, -8.526, 8.01], [-6.497, -6.573, 8.775], [-1.282, -9.192, 8.775], [-5.182, -3.955, 8.775], [-10.396, -1.337, 8.775], [-3.867, -1.337, 8.775], [-9.082, 1.282, 8.775], [-2.552, 1.282, 8.775], [-7.767, 3.9, 8.775], [-7.12, -2.982, 9.154], [-1.906, -5.6, 9.154], [-5.805, -0.364, 9.154], [-0.591, -2.982, 9.154], [-4.491, 2.255, 9.154], [-9.705, 4.873, 9.154], [-3.22, -8.218, 9.154], [-8.435, -5.6, 9.154], [-3.845, -6.264, 10.006], [-9.056, -3.648, 10.0], [-2.528, -3.649, 10.001], [-7.742, -1.028, 10.002], [-1.214, -1.028, 10.001], [-6.429, 1.591, 10.004], [-10.373, -6.266, 10.002], [-5.156, -8.884, 10.0], [-5.793, -5.289, 10.464], [-0.58, -7.906, 10.453], [-4.48, -2.669, 10.454], [-9.694, -0.052, 10.457], [-3.168, -0.051, 10.455], [-8.379, 2.567, 10.461], [-1.895, -10.523, 10.458], [-7.107, -7.906, 10.453], [-7.744, -5.948, 11.284], [-2.535, -8.564, 11.282], [-6.43, -3.332, 11.286], [-1.219, -5.947, 11.284], [-5.121, -0.709, 11.283], [-10.329, 1.905, 11.289], [-3.805, 1.908, 11.284], [-9.018, 4.524, 11.281], [-3.162, -4.976, 11.685], [-8.366, -2.352, 11.68], [-1.842, -2.354, 11.674], [-7.056, 0.273, 11.682], [-0.575, -12.825, 11.679], [-5.788, -10.207, 11.675], [-9.686, -4.976, 11.68], [-4.471, -7.585, 11.679], [-5.134, -5.621, 12.579], [-10.343, -3.003, 12.532], [-3.815, -3.009, 12.527], [-9.024, -0.387, 12.537], [-2.506, -0.383, 12.541], [-7.712, 2.239, 12.562], [-1.229, -10.857, 12.549], [-6.433, -8.243, 12.525], [-7.029, -4.671, 12.912], [-1.797, -7.296, 12.901], [-5.702, -2.056, 12.914], [-0.488, -4.672, 12.918], [-4.394, 0.562, 12.897], [-9.616, 3.181, 12.909], [-3.118, -9.912, 12.904], [-8.324, -7.299, 12.908], [-9.034, -5.299, 13.68], [-3.793, -7.924, 13.697], [-7.722, -2.661, 13.686], [-2.479, -5.308, 13.705], [-6.378, -0.048, 13.702], [-1.222, -2.656, 13.68], [-5.11, -10.53, 13.701], [-10.335, -7.93, 13.676], [-7.333, -7.849, 15.799], [-12.546, -6.975, 16.114], [-9.556, -12.309, 15.795], [-10.794, -16.161, 16.054], [-6.015, -11.388, 17.297], [-15.009, -10.532, 15.885], [-14.294, -1.268, 17.157], [-7.406, -4.605, 19.706], [-11.925, -4.514, 20.443], [-10.159, -9.08, 19.79], [-8.872, -13.5, 20.449], [-16.305, -3.616, 20.787], [-14.638, -8.526, 20.559], [-13.278, -12.758, 20.832], [-8.499, -6.922, 24.343], [-12.975, -6.548, 24.343], [-11.498, -11.037, 24.343], [-10.021, -15.525, 24.343], [-7.022, -11.411, 24.343], [-15.974, -10.663, 24.343], [-14.452, -2.06, 24.343], [-7.0, -4.865, 28.092], [-11.476, -4.491, 28.092], [-9.998, -8.98, 28.092], [-8.521, -13.468, 28.092], [-15.952, -4.117, 28.092], [-14.474, -8.606, 28.092], [-12.997, -13.094, 28.092]]}, "structure_relaxed_by_DFT": {"cell_angstrom": [[-10.429, 5.237, 0.0], [-0.044, -13.091, 0.0], [0.0, 0.0, 33.592]], "elements": ["N", "N", "N", "N", "N", "N", "N", "N", "Ta", "Ta", "Ta", "Ta", "Ta", "Ta", "Ta", "Ta", "N", "N", "N", "N", "N", "N", "N", "N", "Ta", "Ta", "Ta", "Ta", "Ta", "Ta", "Ta", "Ta", "N", "N", "N", "N", "N", "N", "N", "N", "Ta", "Ta", "Ta", "Ta", "Ta", "Ta", "Ta", "Ta", "N", "N", "N", "N", "N", "N", "N", "N", "Ta", "Ta", "Ta", "Ta", "Ta", "Ta", "Ta", "Ta", "N", "N", "N", "N", "N", "N", "N", "N", "Ta", "Ta", "Ta", "Ta", "Ta", "Ta", "Ta", "Ta", "N", "N", "N", "N", "N", "N", "N", "N", "Ta", "Ta", "Ta", "Ta", "Ta", "Ta", "Ta", "Ta", "N", "N", "N", "N", "N", "N", "N", "N", "Ta", "Ta", "Ta", "Ta", "Ta", "Ta", "Ta", "Ta", "K", "K", "K", "K", "K", "K", "K", "K", "K", "K", "K", "K", "K", "K", "K", "K", "K", "K", "K", "K", "K", "K", "K", "K", "K", "K", "K", "K"], "positions_angstrom": [[-8.992, -3.681, 5.5], [-3.777, -6.3, 5.5], [-7.677, -1.063, 5.5], [-2.462, -3.681, 5.5], [-6.362, 1.555, 5.5], [-1.148, -1.063, 5.5], [-5.092, -8.918, 5.5], [-10.306, -6.3, 5.5], [-5.296, -7.176, 6.269], [-0.081, -9.795, 6.269], [-3.981, -4.558, 6.269], [-9.195, -1.94, 6.269], [-2.666, -1.94, 6.269], [-7.881, 0.678, 6.269], [-1.351, 0.678, 6.269], [-6.566, 3.297, 6.269], [-5.852, -3.619, 6.782], [-0.637, -6.237, 6.782], [-4.537, -1.0, 6.782], [-9.751, 1.618, 6.782], [-3.222, 1.618, 6.782], [-8.437, 4.236, 6.782], [-1.952, -8.855, 6.782], [-7.166, -6.237, 6.782], [-7.77, -4.294, 7.394], [-2.556, -6.913, 7.394], [-6.456, -1.676, 7.394], [-1.241, -4.294, 7.394], [-5.141, 0.942, 7.394], [-10.356, 3.561, 7.394], [-3.871, -9.531, 7.394], [-9.085, -6.913, 7.394], [-4.557, -5.908, 8.01], [-9.772, -3.289, 8.01], [-3.243, -3.289, 8.01], [-8.457, -0.671, 8.01], [-1.928, -0.671, 8.01], [-7.142, 1.947, 8.01], [-0.658, -11.144, 8.01], [-5.872, -8.526, 8.01], [-6.497, -6.573, 8.775], [-1.282, -9.192, 8.775], [-5.182, -3.955, 8.775], [-10.396, -1.337, 8.775], [-3.867, -1.337, 8.775], [-9.082, 1.282, 8.775], [-2.552, 1.282, 8.775], [-7.767, 3.9, 8.775], [-7.12, -2.982, 9.154], [-1.906, -5.6, 9.154], [-5.805, -0.364, 9.154], [-0.591, -2.982, 9.154], [-4.491, 2.255, 9.154], [-9.705, 4.873, 9.154], [-3.22, -8.218, 9.154], [-8.435, -5.6, 9.154], [-3.848, -6.263, 10.006], [-9.06, -3.646, 10.001], [-2.532, -3.648, 10.001], [-7.746, -1.028, 10.002], [-1.219, -1.027, 10.001], [-6.434, 1.592, 10.004], [-10.376, -6.264, 10.002], [-5.161, -8.882, 10.001], [-5.79, -5.29, 10.457], [-0.575, -7.907, 10.447], [-4.476, -2.672, 10.446], [-9.689, -0.052, 10.449], [-3.163, -0.053, 10.447], [-8.376, 2.565, 10.454], [-1.889, -10.526, 10.448], [-7.103, -7.908, 10.447], [-7.738, -5.95, 11.258], [-2.524, -8.568, 11.252], [-6.427, -3.334, 11.261], [-1.21, -5.949, 11.257], [-5.112, -0.714, 11.257], [-10.326, 1.905, 11.263], [-3.796, 1.905, 11.253], [-9.008, 4.521, 11.256], [-3.16, -4.974, 11.687], [-8.369, -2.352, 11.684], [-1.846, -2.351, 11.677], [-7.059, 0.271, 11.684], [-0.574, -12.823, 11.679], [-5.79, -10.207, 11.681], [-9.687, -4.971, 11.681], [-4.471, -7.584, 11.685], [-5.12, -5.627, 12.579], [-10.332, -3.006, 12.547], [-3.806, -3.015, 12.539], [-9.014, -0.394, 12.546], [-2.494, -0.387, 12.553], [-7.703, 2.231, 12.568], [-1.218, -10.86, 12.556], [-6.425, -8.246, 12.54], [-7.081, -4.644, 12.863], [-1.852, -7.27, 12.854], [-5.747, -2.033, 12.876], [-0.534, -4.646, 12.878], [-4.446, 0.593, 12.853], [-9.668, 3.208, 12.865], [-3.168, -9.888, 12.855], [-8.369, -7.276, 12.877], [-9.013, -5.301, 13.677], [-3.778, -7.938, 13.683], [-7.702, -2.679, 13.688], [-2.463, -5.312, 13.689], [-6.371, -0.056, 13.686], [-1.205, -2.658, 13.682], [-5.103, -10.539, 13.683], [-10.327, -7.932, 13.666], [-7.393, -7.873, 15.826], [-12.607, -6.837, 16.056], [-9.585, -12.4, 15.857], [-10.768, -16.246, 16.082], [-6.037, -11.41, 17.206], [-14.935, -10.501, 15.937], [-14.381, -1.326, 17.038], [-7.446, -4.591, 19.637], [-11.949, -4.374, 20.498], [-10.323, -8.961, 19.582], [-8.798, -13.386, 20.518], [-16.377, -3.735, 20.774], [-14.719, -8.448, 20.662], [-13.24, -12.816, 20.708], [-8.503, -6.924, 24.306], [-12.979, -6.55, 24.306], [-11.502, -11.039, 24.306], [-10.024, -15.527, 24.306], [-7.026, -11.413, 24.306], [-15.977, -10.665, 24.306], [-14.456, -2.062, 24.306], [-7.004, -4.867, 28.055], [-11.479, -4.493, 28.055], [-10.002, -8.981, 28.055], [-8.525, -13.47, 28.055], [-15.955, -4.119, 28.055], [-14.478, -8.607, 28.055], [-13.001, -13.096, 28.055]]}, "work_of_adhesion_is_capped": "The calculated work to part is larger than the metal's own work of cohesion, so the work of adhesion is the latter. The work to part is the interface's, and a margin of under about 0.1 J/m² doesn't settle which would break first.", "notes_on_the_results": {"warnings": ["The first layer's atoms have moved sideways against one another by 1.0 Å in rms, so that layer has turned or rearranged under the rest of the film, and the results are for that structure. In PET-MAD this placing takes 0.96 J/m² to part, against a median of 0.95 for all 16."]}, "run_times": ["search of a film's placings with PET-MAD (140 atoms): 83 s on 16 vCPUs (Intel Xeon).", "r²SCAN+rVV10 relaxation of a slab, 5 runs (28 to 140 atoms): 25 to 420 s each on 16 vCPUs (AMD EPYC, Intel Xeon)."]}